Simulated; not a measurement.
{"formula": "Cu6NbVTe8", "space_group": "P-42m", "property": "point defect", "of": {"defect": "Cu on Nb's site"}, "method": {"name": "r²SCAN+rVV10 supercell at one k-point, searched from several starting structures in PBEsol, corrected for its size, and set against HSE06's band edges", "program": "VASP 6.6.1, with our DFT code for the band edges and the permittivity, and pydefect 0.10.1 for the correction"}, "notes": ["Charges from +2 to −4 were calculated, in a supercell of 64 atoms whose images lie 11.8 Å apart. There, at one mean-value k-point, away from Γ, VASP relaxed 24 defect structures with PBEsol, and then, with r²SCAN+rVV10, the best at each charge that the defect held. A relaxation stops, often at its first step in the second functional, once it is predicted to gain under 4 meV more in the first or 8 meV in the second, and that gain is counted. One that runs out of steps may have up to 50 meV left. The size correction (after Kumagai and Oba) uses a static permittivity of 10.5 to 10.6 by axis.", "Each charge's spin was chosen at a k-point that splits degenerate levels, and in PBEsol unless another came close there, so a higher one may be the true one. Only the nearest neighbours are listed, so longer bonds may be left out.", "The remaining notes are on the crystal's structure and ground state.", "r²SCAN+rVV10 puts Cu's and Ag's filled d levels too high, so such a compound's gap is typically 0.6 to 1.1 eV too narrow, and can close."], "caution": "Some of these results are doubtful; see the notes after them.", "structure": {"cell": {"a": 5.877, "c": 11.739}, "sites": [["Cu", "2e", 0.5, 0, 0], ["Cu", "2f", 0.5, 0, 0.5], ["Cu", "2g", 0, 0, 0.2506], ["Nb", "1a", 0, 0, 0], ["V", "1c", 0, 0, 0.5], ["Te", "4n", 0.252, 0.252, 0.3745], ["Te", "4n", 0.2606, 0.2606, 0.8691]], "relaxed_in": "r²SCAN+rVV10", "starting_structure": "a guess, made by putting other elements into another crystal's structure, and relaxing or resizing it with learned potentials"}, "values": {"host_band_gap_eV": 1.35, "stable_charges": [0, -1, -2], "further_charges_may_be_stable": true, "transition_levels": [{"charges": "0/-1", "above_valence_band_eV": null, "below_conduction_band_eV": null}, {"charges": "-1/-2", "above_valence_band_eV": 1.01, "below_conduction_band_eV": 0.34}], "formation_energy_with_fermi_level_at_valence_band_top_eV": {"0": null, "-1": 1.66, "-2": 2.67}, "formation_energy_with_fermi_level_in_mid_gap_eV": 0.98, "growth_for_these_energies": {"favours_the_defect": "most", "chemical_potentials_from_elements_at_0_K_eV": {"Cu": -0.13, "Nb": -2.21}, "in_equilibrium_with": ["solid Cu₃VTe₄ from the Materials Project", "solid CuTe from the Materials Project"]}, "opposite_growth": {"chemical_potentials_from_elements_at_0_K_eV": {"Cu": 0.0, "Nb": -1.48}, "in_equilibrium_with": ["elemental Cu", "solid Cu₃NbTe₄ from the Materials Project", "solid VTe₂ (structure by analogy)"], "adds_to_formation_energy_eV": 0.6}}, "ground_state": {"method": "r²SCAN+rVV10", "program": "our DFT code", "energy_above_hull_meV_per_atom": 0, "magnetic_order": "none"}, "notes_on_the_results": {"notes": ["Aligned by the mean electrostatic potential, HSE06's valence-band top lies 0.33 eV below r²SCAN+rVV10's, and its conduction-band bottom 0.23 eV above r²SCAN+rVV10's, whose gap is 0.79 eV with the supercell's settings. These values leave out spin–orbit coupling, which narrows the ground state's gap by 0.08 eV. Unless it is said below, a deep level stays put while those edges move, so its depth changes by that edge's shift.", "No positive state was found to be stable in the gap (though the crossing (+1/0) lies only 0.14 eV inside the valence band). It isn't clear whether one of its orbitals shifts with a band edge from r²SCAN to HSE06, which leaves its acceptor level (between 0.24 and 0.58 eV above the valence-band top) unsettled.", "At a charge of −2, with two unpaired electrons and 57% of the atoms' spin on two V, three Te and one Cu, it has 4 Te at 2.59 to 2.67 Å and 6 Cu at 2.68 to 3.14 Å, where Nb had 4 Te at 2.66 Å and 6 Cu at 2.94 Å, and lies 0.3 Å off the site. At a charge of −1, with three unpaired electrons and 62% of the atoms' spin on two V, one Cu and four Te, it has 4 Te at 2.62 Å and 6 Cu at 2.89 to 2.94 Å, where Nb had 4 Te at 2.66 Å and 6 Cu at 2.94 Å. At a charge of 0, with two unpaired electrons and 48% of the atoms' spin on two V and two Te, it has 4 Te at 2.56 to 2.61 Å and 5 Cu at 2.71 to 2.98 Å, where Nb had 4 Te at 2.66 Å and 6 Cu at 2.94 Å (of which 1 Cu is now 3.26 Å away).", "At a charge of 0 the defect can capture an electron from the conduction-band bottom, which frees 0.77 eV. Its luminescence isn't settled, since its level (0/−1) turns on whether one of its orbitals moves with a band edge, which is in doubt, so these numbers are only for information. The atoms then move, by 4.1 amu^½ Å in mass-weighted distance, and give 0.08 eV to phonons, so the emission peaks at 0.70 eV. They relax too little within the cell for the phonons' energy to be told from noise, but by a classical estimate the band is 0.15 eV wide at half its height at 300 K. As it came, that energy is 11 meV, for a Huang–Rhys factor of 6.8, which is only for information. The two states' parabolas cross 1.6 eV up, which is the classical barrier to capture without light. Any error in HSE06's gap passes into these energies.", "Where Cu has a partly filled d or f shell, its levels are less sure, since r²SCAN misplaces such a shell. The spin isn't settled, since with no unpaired electrons the charge of 0 lies only about 0.01 eV higher than with two; and with one unpaired electron the charge of −1 lies only about 0.03 eV higher than with three; and with no unpaired electrons the charge of −2 lies only about 0.09 eV higher than with two.", "These numbers aren't settled, and are only for information. With the Fermi level at the valence-band top, the formation energy came out at 1.71 eV at a charge of +2, 1.22 eV at +1, 1.08 eV at 0, 4.09 eV at −3 and 5.74 eV at −4. Counted from the valence-band top, the runs put the level (0/−1) at 0.58 eV.", "With the Fermi level less than 0.02 eV below the conduction-band bottom its energy is below zero, so it would form until it had pushed the Fermi level back."], "on_the_method": {"known_error": "This sort of defect wasn't checked systematically, but donors' levels deeper than 0.1 eV were 0.4 eV from measured ones on average, and anion vacancies' 0.6 eV; formation energies were 0.5 eV off for Schottky and Frenkel pairs, nearly all in halides, and a like calculation of neutral oxygen vacancies was 0.8 eV off."}}, "run_times": {"this_property": ["Our DFT code, r²SCAN single point, 2 runs (16 atoms): 22 s (32 k-points) and 39 s (100 k-points) on 4 vCPUs (AMD EPYC).", "Our DFT code, r²SCAN single point with band energies (16 atoms, 64 k-points, bands at 59 k-points): 23 s on 16 vCPUs (AMD EPYC).", "Our DFT code, r²SCAN single point with band energies, 2 runs (16 atoms): 32 s (64 k-points, bands at 13 k-points) and 33 s (75 k-points, bands at 4 k-points) on 4 vCPUs (AMD EPYC).", "Our DFT code, HSE06 single point with band energies (16 atoms, 75 k-points, bands at 5 k-points): 3.9 min on 32 vCPUs (AMD EPYC).", "Our DFT code, r²SCAN DFPT Γ-point phonons, permittivity and Born charges with their ground state (16 atoms, 64 k-points, further k-points of its own for the field's response): 2.1 min on 16 vCPUs (AMD EPYC).", "pydefect, finite-size charge corrections, 30 runs: 2 to 3 s each on 4 vCPUs, summing to 64 s.", "Its runs, timed or not, include those on the perfect crystal, and any on an element, but not those behind its hull of competing phases."]}}